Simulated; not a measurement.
{"formula": "NbFeSb", "space_group": "F-43m", "property": "sound speeds, the Debye temperature, and rough estimates of the thermal conductivity", "method": {"name": "Christoffel's equation for sound, starting from the crystal as relaxed in r²SCAN", "program": "VASP 6.6.1", "run_in": "r²SCAN", "by_quantity": ["Debye temperature, longitudinal speed of sound, transverse speed of sound: r²SCAN, from the elastic constants"], "in_general": "The elastic constants, from strained cells in the ground state's own method, give the speeds and the Debye temperature. Cahill's model gives the conductivity of a glass, and Slack's formula a rough one for the crystal, with no scattering calculated and the anharmonicity guessed from Poisson's ratio. In our test on 51 measured crystals, with r²SCAN's elastic constants, Slack's was typically off by a factor of 2.6, either way. The ground state's own program gives the stresses. Our own scripts fit the elastic constants to them, and apply the published formulas."}, "values": {"longitudinal_sound_speed_of_a_polycrystal_in_km/s": 5.87, "shear_sound_speed_of_a_polycrystal_in_km/s": 3.21, "Debye_mean_of_the_sound_speeds_in_km/s": 3.56, "highest_sound_speed_in_any_direction_in_km/s": 6.3, "lowest_sound_speed_in_any_direction_in_km/s": 2.88, "acoustic_impedance_of_a_polycrystal_in_MRayl": 50.7, "Debye_temperature_from_the_elastic_constants_in_K": 409, "least_lattice_thermal_conductivity_at_300_K_by_Cahill's_model_in_W/(m_K)": 0.9, "lattice_thermal_conductivity_at_300_K_by_Slack's_formula_in_W/(m_K)": 28.0}, "structure": {"cell": {"a": 5.924}, "sites": [["Nb", "4a", 0, 0, 0], ["Fe", "4c", 0.25, 0.25, 0.25], ["Sb", "4b", 0.5, 0.5, 0.5]], "relaxed_in": "r²SCAN", "starting_structure": "a calculated one from the Materials Project"}, "notes_on_the_results": {"notes": ["Sound, from the elastic constants by VASP's r²SCAN: in a polycrystal 5.87 km/s lengthwise and 3.21 in shear, from a bulk modulus of 179 GPa, a shear modulus of 89.1 GPa and a density of 8.64 g/cm³. Its acoustic impedance is 50.7 MRayl.", "The three waves' speeds in km/s are 6.30, 2.88 and 2.88 along a. Over all directions they range from 2.88 to 6.30.", "Debye temperature: 409 K, from a mean speed of 3.56 km/s, which is over the single crystal's directions and weights the slowest waves most.", "Cahill's model gives 0.90 W/(m K) at 300 K for the conductivity that its lattice would have as a glass, which is roughly the least that it could have.", "Slack's formula gives 28 W/(m K) at 300 K, for 3 atoms in the primitive cell and a Grüneisen parameter of 1.69, which is only guessed from Poisson's ratio, 0.29. No scattering of phonons was calculated."]}, "run_times": {"this_calculation": ["The learned potential PET-OMat, finite-difference Hessian to precondition DFT's relaxation, 2 runs (3 atoms): 10 s each on 4 vCPUs (AMD EPYC).", "VASP, r²SCAN relaxation in a fixed cell for the elastic constants, 2 runs (3 atoms, 1,024 k-points, 3 steps): 4.2 to 4.4 min each on 16 vCPUs (Intel Xeon).", "Together these used 2.3 vCPU-hours."]}}